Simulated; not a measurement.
{"material": "amorphous B₅₆Ca₃₈Al₆ oxide", "nominal_atomic_percent": {"Al": 2.6, "B": 24.24, "Ca": 16.45, "O": 56.71}, "how_its_cells_were_made": "The learned potential PET-MAD-S 1.6 cooled 6 melts of about 98 atoms (starting temperature 2600 to 3300 K) at 71 to 90 K/ps, with its pressure corrected to DFT's, to 45% of their starting temperature, and then to 300 K in a few ps. VASP, in r²SCAN+rVV10 without spin, then relaxed each glass's atoms and volume at 0 K. Springs kept the hot anions from pairing. So fast a quench leaves more disorder than a real glass has, and the composition may really crystallise or unmix.", "cell": "Number 4 of 6. One cell's values scatter about the glass's.", "atoms_in_the_cell": {"Al": 2, "B": 24, "Ca": 16, "O": 55}, "structure": {"method": "A learned potential's quench, last relaxed in r²SCAN+rVV10 by our DFT code.", "cubic_cell_side_angstrom": 10.409, "positions_angstrom": {"Al": [[9.78, 1.82, 3.74], [6.79, 1.18, 2.94]], "B": [[7.94, 7.13, 8.74], [7.23, 2.68, 9.85], [9.16, 3.12, 6.78], [5.87, 3.84, 4.04], [8.22, 8.38, 2.36], [5.0, 0.5, 8.45], [0.75, 2.78, 1.69], [2.03, 1.98, 5.08], [3.18, 8.97, 4.55], [2.25, 5.84, 9.35], [3.11, 1.07, 9.88], [9.3, 6.5, 3.14], [3.63, 6.96, 10.26], [3.77, 4.75, 7.77], [9.24, 4.59, 4.71], [2.53, 8.25, 2.48], [4.67, 5.56, 5.54], [0.14, 6.86, 8.36], [8.12, 10.2, 4.95], [6.76, 5.19, 9.86], [2.76, 4.11, 2.7], [5.5, 1.11, 0.4], [0.23, 9.39, 8.35], [2.85, 6.03, 3.69]], "Ca": [[9.58, 0.73, 0.61], [7.87, 0.24, 7.89], [2.6, 0.59, 2.16], [5.35, 6.3, 2.36], [1.3, 1.3, 7.77], [1.35, 4.45, 6.23], [9.86, 4.22, 9.37], [8.06, 3.95, 1.95], [6.77, 4.59, 6.98], [4.65, 1.49, 5.48], [4.16, 3.82, 0.19], [0.14, 7.54, 0.81], [10.24, 8.4, 5.47], [2.71, 7.97, 6.94], [6.12, 8.34, 5.05], [6.46, 8.8, 0.34]], "O": [[0.69, 2.26, 4.95], [2.63, 2.44, 6.26], [4.1, 9.3, 5.49], [6.82, 6.27, 9.02], [3.54, 8.96, 3.17], [5.95, 0.46, 1.56], [8.05, 2.41, 6.77], [5.73, 0.26, 9.62], [1.82, 1.21, 10.1], [9.26, 7.91, 3.25], [5.88, 2.49, 3.69], [3.05, 7.12, 8.99], [8.65, 9.03, 1.25], [2.37, 6.88, 2.71], [1.75, 8.89, 1.61], [0.54, 1.57, 2.35], [9.1, 6.38, 8.52], [7.49, 4.04, 9.42], [0.18, 8.18, 9.01], [1.0, 9.52, 7.22], [9.24, 5.93, 1.94], [0.68, 6.7, 7.08], [9.29, 3.59, 3.83], [2.95, 5.78, 0.25], [6.07, 2.47, 0.15], [9.12, 4.4, 6.06], [4.03, 4.36, 2.39], [7.72, 8.43, 8.8], [1.95, 8.48, 4.83], [2.03, 3.32, 1.84], [2.55, 4.67, 8.52], [8.37, 1.68, 2.47], [5.75, 6.33, 5.99], [9.98, 0.06, 8.83], [10.29, 3.06, 7.56], [8.18, 1.81, 9.64], [8.08, 9.25, 5.93], [2.81, 1.33, 4.18], [5.62, 0.55, 7.29], [9.33, 0.31, 4.6], [3.99, 6.32, 4.38], [3.62, 0.7, 8.62], [2.17, 4.81, 3.8], [6.94, 8.03, 2.61], [4.02, 1.39, 0.48], [5.09, 4.13, 5.18], [4.89, 4.23, 8.27], [10.22, 3.28, 0.88], [3.57, 5.4, 6.55], [6.18, 5.14, 0.63], [9.44, 5.93, 4.39], [0.84, 6.01, 9.46], [6.91, 0.09, 4.32], [4.52, 7.64, 0.54], [6.64, 4.78, 3.48]]}}, "density": {"method": "The volume that VASP's r²SCAN+rVV10 gave after the learned potential's quench.", "known_error": "It was 4% from the measured density (root mean square) in 45 oxide glasses and dense films.", "g_per_cm3": 2.7}, "thermal_conductivity": {"method": "Calculated by the harmonic theory of Allen and Feldman, in r²SCAN+rVV10 without spin, by our plane-wave PAW DFT code. That relaxed the cell's atoms again at its volume, to 0.003 eV/Å, and found its force constants by perturbation theory, at 500 eV and Γ. They were interpolated to 4×4×4 wavevectors, with the long-ranged forces of the Born charges. A mode's diffusivity sums its couplings to the others by the heat flux, and we gave that sum's delta function a Gaussian's standard deviation of 1.5 meV, which is four spacings of the lower half of the modes. The modes have Bose–Einstein statistics, and the structure is frozen at every temperature. Anharmonicity, the long free paths of sound waves, any electrons' heat and a film's interfaces are left out.", "known_error": "It usually reads low, and it failed its check on films. For about 55 bulk oxide glasses at room temperature, it gave a median 0.8 of the measured value, and 0.65 to 1.1 for eight in ten. About a quarter of those were measured as diffusivities, which we multiplied by our own heat capacities. For 19 oxide and nitride films the median was 0.8 too, but that range was 0.5 to 1.6, and it predicted the changes between one laboratory's films no better than assuming none. In–Zn and In–Ga–Zn oxides read 0.45 to 0.75, and no oxide of Hf or Zr could be checked. Other temperatures are nearly unchecked, and the cold values can be much lower still, as Si₃N₄'s was at 100 K.", "at_300_k_w_per_m_k": 0.741, "along_x_y_and_z_at_300_k_w_per_m_k": [0.752, 0.719, 0.752], "by_temperature_w_per_m_k": {"100 K": 0.442, "150 K": 0.576, "200 K": 0.654, "250 K": 0.705, "300 K": 0.741, "400 K": 0.79, "500 K": 0.822, "600 K": 0.844}}, "dielectric_response": {"method": "Perturbation theory in r²SCAN+rVV10 by our DFT code, on a shifted 2×2×2 mesh, with the ions' part from the harmonic modes at Γ. One soft mode can dominate that part in a cell.", "known_error": "These weren't themselves checked against measurements. In 356 oxide cells both constants were a median 2% above those of a method in VASP, whose static constant erred by about 25% against measured oxides. That one was 1.6 to 1.8 times too high for five of nine films with much La or Zr, and only 0.4 to 0.6 of the four highest measured constants, those of Nb₂O₅, SrTa₂O₆, LaLuO₃ and a bismuth borate.", "electronic_dielectric_constant": 2.7, "static_dielectric_constant": 8.46, "mean_born_charges_e": {"Al": 2.79, "B": 2.1, "Ca": 2.38, "O": -1.71}}, "run_times": ["r²SCAN+rVV10 relaxation, perturbation theory with a field and Allen–Feldman sums in our DFT code (97 atoms): 473 s on 16 vCPUs (AMD EPYC)."]}